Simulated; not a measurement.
{"formula": "Rb4SbBr", "space_group": "C2/c", "property": "Bader charges", "method": {"name": "r²SCAN+rVV10, with Bader's analysis of the density", "program": "our DFT code", "known_error": "In our tests on over 100 crystals, our DFT code's and VASP's mean charges of an element differed by 0.01 e in the median, and by about 0.3 e at most, in perchlorates, where our DFT code's match a calculation with all the electrons."}, "notes": ["A Bader charge is not an oxidation state: in a salt it's usually smaller, and in an alloy it also counts how the atoms share the space.", "Our own script averages the atoms' charges, and gives any maximum of the density on a bond between two like atoms of a non-metal or metalloid to those atoms.", "The values leave out spin–orbit coupling."], "caution": "The crystal's structure or ground state is in some doubt; see the notes after the results.", "values": {"mean_charges_e": {"Rb": 0.72, "Sb": -2.0, "Br": -0.89}, "mean_basin_volumes_Å3": {"Rb": 35.5, "Sb": 85.6, "Br": 51.5}}, "structure": {"cell": {"a": 11.222, "b": 17.503, "c": 8.272, "beta": 128.56}, "sites": [["Rb", "8f", 0.1538, 0.213, 0.1282], ["Rb", "8f", 0.2236, 0.4766, 0.24], ["Sb", "4e", 0, 0.6315, 0.25], ["Br", "4e", 0, 0.0777, 0.25]], "relaxed_in": "r²SCAN+rVV10", "starting_structure": "a calculated one from the Alexandria database"}, "ground_state": {"method": "r²SCAN+rVV10", "program": "our DFT code", "energy_above_hull_meV_per_atom": 66, "magnetic_order": "none"}, "notes_on_the_results": {"notes": ["The basins leave out 12% of the cell, where the density is under 0.001 electrons per bohr³.", "The remaining notes are on the crystal's structure and ground state.", "Started from a learned potential's guess instead, DFT relaxes the crystal into another form, with space group I4_1/amd and 49.64 Å³ per atom, which is 9 meV per atom lower.", "Another structure of this formula, one from Alexandria in space group Fddd, lies 9 meV per atom below the crystal.", "In r²SCAN+rVV10, a gap as narrow as this crystal's is often half the real one, or less."]}, "run_times": {"this_property": ["Our DFT code, r²SCAN+rVV10 single point with Bader charges (12 atoms, 75 k-points): 29 s on 16 vCPUs (Intel Xeon)."]}}